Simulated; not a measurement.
{"formula": "K2Si2O5", "space_group": "Cc", "property": "point defect", "of": {"defect": "interstitial H"}, "method": {"name": "r²SCAN supercell at one k-point, searched from several starting structures in PBEsol, corrected for its size, and set against HSE06's band edges", "program": "VASP 6.6.1, with our DFT code for the band edges and the permittivity, and pydefect 0.10.1 for the correction"}, "notes": ["Charges from +1 to −1 were calculated, in a supercell of 54 atoms whose images lie 10.0 Å apart. There, at one mean-value k-point, away from Γ, VASP relaxed eleven defect structures with PBEsol, and then, with r²SCAN, the best at each charge that the defect held. A relaxation stops, often at its first step in the second functional, once it is predicted to gain under 4 meV more in the first or 8 meV in the second, and that gain is counted. One that runs out of steps may have up to 50 meV left. The size correction (after Kumagai and Oba) uses a static permittivity of 5.5 to 7.3 by axis.", "The remaining notes are on the crystal's structure and ground state.", "The gap in r²SCAN is typically 20 to 30% too narrow, by our tests."], "caution": "Some of these results are doubtful; see the notes after them.", "structure": {"cell": {"a": 16.445, "b": 11.258, "c": 9.958, "beta": 116.19}, "sites": [["K", "4a", 0, 0.015, 0], ["K", "4a", 0.0221, 0.2366, 0.7626], ["K", "4a", 0.0611, 0.4768, 0.9441], ["K", "4a", 0.1587, 0.2236, 0.6012], ["K", "4a", 0.3106, 0.2318, -0.0035], ["K", "4a", 0.363, 0.2413, 0.4082], ["Si", "4a", 0.1046, 0.2713, 0.2158], ["Si", "4a", 0.2007, 0.0269, 0.3541], ["Si", "4a", 0.2205, 0.4839, 0.8026], ["Si", "4a", 0.3284, 0.0175, 0.7001], ["Si", "4a", 0.3416, 0.4823, 0.6433], ["Si", "4a", 0.446, 0.2525, 0.8028], ["O", "4a", 0.0404, 0.298, 0.3023], ["O", "4a", 0.047, 0.2432, 0.0455], ["O", "4a", 0.1199, 0.058, 0.7625], ["O", "4a", 0.1614, 0.3804, 0.8191], ["O", "4a", 0.1658, 0.3915, 0.2402], ["O", "4a", 0.1791, 0.1705, 0.3202], ["O", "4a", 0.2374, 0.015, 0.5372], ["O", "4a", 0.2557, 0.4411, 0.677], ["O", "4a", 0.2907, 0.0039, 0.828], ["O", "4a", 0.3086, 0.4815, 0.4605], ["O", "4a", 0.3647, 0.1558, 0.7126], ["O", "4a", 0.3818, 0.3959, 0.22], ["O", "4a", 0.4004, 0.0818, 0.2235], ["O", "4a", 0.4155, 0.3716, 0.6954], ["O", "4a", 0.4641, 0.2762, 0.9689]], "relaxed_in": "r²SCAN", "starting_structure": "a measured one from the Crystallography Open Database"}, "values": {"host_band_gap_eV": 6.17, "stable_charges": [1, 0, -1], "transition_levels": [{"charges": "+1/0", "above_valence_band_eV": 4.04, "below_conduction_band_eV": 2.12, "kind": "electron localised at the defect"}, {"charges": "0/-1", "above_valence_band_eV": null, "below_conduction_band_eV": null}], "formation_energy_with_fermi_level_at_valence_band_top_eV": {"+1": -2.26, "0": 1.79, "-1": 6.54}, "formation_energy_with_fermi_level_in_mid_gap_eV": 0.83, "growth_for_these_energies": {"favours_the_defect": "most", "chemical_potentials_from_elements_at_0_K_eV": {"H": -0.71}, "in_equilibrium_with": ["H₂ gas at 1000 K and 1 bar"]}, "unpaired_electrons": {"+1": 0, "0": 1, "-1": 0}, "capture_of_a_carrier": {"charge_before": 0, "captures": "hole", "zero_phonon_line_eV": 4.05, "relaxation_energy_eV": 3.66, "mean_phonon_energy_meV": 127, "huang_rhys_factor": null, "classical_barrier_to_nonradiative_capture_eV": 0.01, "emission_peak_if_radiative_eV": null, "emission_width_at_300_K_eV": null}}, "ground_state": {"method": "r²SCAN", "program": "our DFT code", "energy_above_hull_meV_per_atom": 0, "magnetic_order": "none"}, "notes_on_the_results": {"notes": ["Aligned by the mean electrostatic potential, HSE06's valence-band top lies 0.81 eV below r²SCAN's, and its conduction-band bottom 0.27 eV above r²SCAN's, whose gap is 5.09 eV with the supercell's settings. Unless it is said below, a deep level stays put while those edges move, so its depth changes by that edge's shift.", "At the level (+1/0) the electron is localised in an antibonding orbital around one O (one with 1 H, 4 K and 1 Si neighbours). Its energy is taken from the orbital that it fills, in the distorted cell with that orbital empty, since r²SCAN would spread it out, and moves with the conduction-band bottom from r²SCAN to HSE06. The level (0/−1) isn't settled, since if the localised electron comes out too deep, it comes out too near the conduction band. The crossing (+1/−1) doesn't depend on that, and lies 4.40 eV above the valence-band top.", "At a charge of +1, it has 1 O at 0.97 Å. At a charge of −1, it has 1 Si at 1.58 Å. At a charge of 0 the defect has the localised electron. 43% of its orbital is on one O, with 39% on one H nearby. The O's bond to H, of 0.97 Å, lengthens by 0.56 Å, its bond to Si, of 1.66 Å, shortens by 0.05 Å, and its 4 bonds to K, of 2.82 to 3.31 Å, shorten by between 0.08 and 0.29 Å. The O moves 0.36 Å relative to those neighbours.", "At a charge of 0 the defect can capture a hole from the valence-band top, which frees 4.05 eV. The atoms then move, by 5.9 amu^½ Å in mass-weighted distance, and give 3.66 eV to phonons, so the emission peaks at 0.38 eV. Of that relaxation, 0.53 eV is the correction for the cell's size, mostly for the ions' polarisation beyond it. The motion and its forces are only those within the cell. By the forces that set off that motion, the phonons' mean energy is 127 meV, and so the Huang–Rhys factor is 29. That makes the band 1.60 eV wide at half its height in the cold, and 1.62 eV at 300 K. The two states' parabolas cross 0.01 eV up, which is the classical barrier to capture without light. Any error in HSE06's gap passes into these energies. Stiff modes rule the phonons' mean energy, and far softer ones the atoms' motion, so that Huang–Rhys factor can't be trusted. By these energies so much of what the capture frees goes to phonons that it would hardly give light, so its peak and width are only for information. The hole is taken from its band's edge, though by this method it first traps itself in this crystal, by 1.23 eV, which would lower the zero-phonon line by as much. In our tests in GaN, this method's emission peaks were 0.15 to 0.9 eV too low.", "These numbers aren't settled, and are only for information. Counted from the valence-band top, the runs put the level (0/−1) at 4.76 eV.", "H₂ is taken as no richer than at 1000 K and 1 bar, and all else is at 0 K. Steam and hydrogen's other gaseous compounds are counted only as solids at 0 K, so in a crystal that hydrogen reduces easily the true formation energy is higher. With the Fermi level less than 2.26 eV above the valence-band top its energy is below zero, so it would form until it had pushed the Fermi level back.", "The charge 0 may not be stable, since its electron moves with a band edge that may lie far beyond HSE06's. Only its likeliest places were calculated, so a lower one may have been missed. Only the nearest neighbours are listed, so longer bonds may be left out. HSE06 often makes so wide a gap too narrow, by a few tenths of an eV or, in the widest, by over 2 eV, so levels may lie further from one edge or both than is given, and one just inside the true gap may be missed. The edges' error also passes into the formation energies of charged states, and of those with a shallow or localised carrier.", "Another form of this crystal is 4 meV per atom lower, so this one may be unstable to a distortion that this supercell can't hold."], "on_the_method": {"known_error": "This sort of defect wasn't checked systematically, but donors' levels deeper than 0.1 eV were 0.4 eV from measured ones on average, and anion vacancies' 0.6 eV; formation energies were 0.5 eV off for Schottky and Frenkel pairs, nearly all in halides, and a like calculation of neutral oxygen vacancies was 0.8 eV off."}}, "run_times": {"this_property": ["Our DFT code, r²SCAN single point (54 atoms, 12 k-points): 25 s on 16 vCPUs (Intel Xeon).", "Our DFT code, HSE06 single point (54 atoms, 9 k-points): 2.9 min on 32 vCPUs (Intel Xeon).", "Our DFT code, r²SCAN single point with band energies (54 atoms, 3×3×3 k-mesh, bands at 4 k-points): 20 s on 16 vCPUs (Intel Xeon).", "Our DFT code, r²SCAN DFPT Γ-point phonons, permittivity and Born charges with their ground state (54 atoms, 12 k-points, further k-points of its own for the field's response): 6.5 min on 16 vCPUs (Intel Xeon).", "pydefect, finite-size charge corrections, 17 runs: 2 s each on 4 vCPUs, summing to 34 s.", "Its runs, timed or not, include those on the perfect crystal, and any on an element, but not those behind its hull of competing phases."]}}